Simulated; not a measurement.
{"formula": "CoSn2F11", "space_group": "Ibam", "property": "Mössbauer parameters", "of": {"nucleus": "119Sn"}, "method": {"name": "r²SCAN", "program": "dft", "known_error": "In our tests its isomer shifts missed 27 measured ones by 0.12 mm/s on average, and its splittings were typically a quarter off, and too large for tin(II)."}, "notes": ["The parameters are for atoms at rest. Velocities are for the γ ray of 23.87 keV. They are calculated without the U, on the structure and in the magnetic order that r²SCAN+U gave. The splitting has the sign of eQVzz, for the excited level's tabulated quadrupole moment Q of −132 mb (Stone, IAEA, INDC(NDS)-0833, 2021).", "The hyperfine field rests on the calculated magnetic order, leaves out its orbital and dipolar parts, and isn't given as a value. At Sb in Pd₂MnSb it was 15% too large (Phys. Rev. C 13, OSTI 7362589).", "The isomer shift is against CaSnO₃ or SnO₂, from the density at the nucleus by a straight line that is fitted to the measured shifts of 27 sites. How well it ranks similar crystals hasn't been tested.", "Spin–orbit coupling is left out, which can move the gradients at and beside Sn. In our tests it moved some heavy elements' by next to nothing, and Bi's in Bi₂Se₃ by over half.", "The gradients are those of the magnetic state, whose order, uneven filling of the orbitals or slight distortion can give a site a gradient or an asymmetry that the structure's symmetry forbids.", "Where the asymmetry is near 1, the signs and Vzz's axis say little.", "The remaining notes are on the crystal's structure and ground state.", "In our tests on five chlorides and bromides, the gap in r²SCAN with a U was up to 1.5 eV too narrow. We have tested no fluoride, whose gap may be several eV too narrow.", "r²SCAN+U can choose the wrong magnetic order, or give one to a crystal that really has none."], "caution": "The crystal's structure or ground state is in some doubt; see the notes after the results.", "values": {"sites": {"Sn": {"isomer_shift_mm_per_s": -0.36, "quadrupole_splitting_mm_per_s": 0.81, "Vzz_1e21_V_per_m2": -8.75, "asymmetry": 0.86, "Vzz_axis": "along c", "contact_hyperfine_field_T": null}}}, "structure": {"cell": {"a": 7.715, "b": 9.547, "c": 9.968}, "sites": [["Co", "4a", 0, 0, 0.25], ["Sn", "8j", 0.1189, 0.3081, 0], ["F", "4d", 0.5, 0, 0], ["F", "8j", 0.1396, 0.7166, 0], ["F", "16k", 0.079, 0.1322, 0.1287], ["F", "16k", 0.2166, 0.3889, 0.1604]], "relaxed_in": "r²SCAN+U (U = 2.3 eV on Co)", "starting_structure": "a calculated one from the Alexandria database"}, "ground_state": {"method": "r²SCAN+U", "program": "dft", "energy_above_hull_meV_per_atom": 118, "magnetic_order": "antiferromagnetic"}, "notes_on_the_results": {"notes": ["At Sn the calculation gives a contact hyperfine field of zero.", "By Löwdin's projections, Sn's valence shell holds 0.70 s and 1.19 p electrons, of which the p orbital along the axis of Vzz holds 0.39 electrons, and the two across it 0.40 each on average. These counts move charge from anions to cations, so they compare only between sites with like neighbours, and to about 0.03 electron. In our tests an imbalance of under 0.2 electron followed the gradient poorly. In a few test crystals an s electron was worth about +3.6 mm/s of shift, and a p electron −0.4.", "The remaining notes are on the crystal's structure and ground state.", "The electrons with a U may settle in several states, and this is the lowest that a search found in this cell."]}, "run_times": {"this_property": ["r²SCAN single point (28 atoms, 3×3×3 k-mesh, spin-polarised): 84 s on 4 vCPUs (AMD EPYC).", "r²SCAN single point, 2 runs (28 atoms, 96 k-points, spin-polarised): 64 to 65 s each on 16 vCPUs (AMD EPYC).", "r²SCAN single point with electric field gradients (28 atoms, 96 k-points, spin-polarised): 61 s on 16 vCPUs (AMD EPYC).", "Together these used 56 vCPU-minutes."]}}